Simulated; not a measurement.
{"formula": "K3InF6", "space_group": "P2_1/c", "property": "electric field gradients and quadrupole couplings", "method": {"name": "r²SCAN", "program": "dft", "known_error": "In our tests on 74 crystals, 83 quadrupole couplings of various elements lay typically 10% from the measured ones, and within 25% four times in five, though small ones can be far off."}, "notes": ["The gradients are for atoms at rest. Vzz is the tensor's principal value of largest size. A coupling is the size of eQVzz/h, for the isotope's tabulated quadrupole moment Q (Stone, IAEA, INDC(NDS)-0833, 2021). A site's number counts its element's sites in the structure's order.", "Spin–orbit coupling is left out, which can move the gradients at and beside In. In our tests it moved some heavy elements' by next to nothing, and Bi's in Bi₂Se₃ by over half.", "The remaining notes are on the crystal's structure and ground state.", "The gap of a halide in r²SCAN is typically 25 to 35% too narrow, by our tests."], "structure": {"cell": {"a": 6.188, "b": 6.468, "c": 10.705, "beta": 124.59}, "sites": [["K", "2a", 0, 0, 0], ["K", "4e", 0.2275, 0.0555, 0.7458], ["In", "2d", 0.5, 0, 0.5], ["F", "4e", 0.1809, 0.1767, 0.4529], ["F", "4e", 0.2621, 0.7366, 0.4307], ["F", "4e", 0.3896, 0.0535, 0.2794]], "relaxed_in": "r²SCAN", "starting_structure": "a calculated one from the Open Quantum Materials Database"}, "values": {"sites": {"K1": {"Vzz_1e21_V_per_m2": -1.03, "asymmetry": 0.4, "isotope": "39K", "quadrupole_coupling_size_MHz": 1.5, "highest_NQR_line_MHz": 0.768}, "K2": {"Vzz_1e21_V_per_m2": -1.35, "asymmetry": 0.79, "isotope": "39K", "quadrupole_coupling_size_MHz": 1.97, "highest_NQR_line_MHz": 1.08}, "In": {"Vzz_1e21_V_per_m2": 1.33, "asymmetry": 0.42, "Vzz_axis": "at 65° to its shortest bond (to F)", "isotope": "115In", "quadrupole_coupling_size_MHz": 24.9, "highest_NQR_line_MHz": 4.09}, "F1": {"Vzz_1e21_V_per_m2": 6.71, "asymmetry": 0.14}, "F2": {"Vzz_1e21_V_per_m2": 6.84, "asymmetry": 0.13}, "F3": {"Vzz_1e21_V_per_m2": 6.95, "asymmetry": 0.04}}}, "ground_state": {"method": "r²SCAN", "program": "dft", "energy_above_hull_meV_per_atom": 0, "magnetic_order": "none"}, "notes_on_the_results": {"notes": ["By Löwdin's projections, In's p orbital along the axis of Vzz holds 0.33 electrons, and the two across it 0.35 each on average. These counts move charge from anions to cations, so they compare only between sites with like neighbours, and to about 0.03 electron. In our tests an imbalance of under 0.2 electron followed the gradient poorly."]}, "run_times": {"this_property": ["r²SCAN single point with electric field gradients (20 atoms, 120 k-points): 10 s on 16 vCPUs (Intel Xeon).", "r²SCAN single point (20 atoms, 120 k-points): 24 s on 16 vCPUs (Intel Xeon).", "Together these used 9.1 vCPU-minutes."]}}